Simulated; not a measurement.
{"formula": "NaNd2IrO6", "space_group": "P2_1/c", "property": "lattice thermal conductivity", "of": {"temperature_K": 300}, "method": {"name": "the phonons' Boltzmann equation with three-phonon, four-phonon and isotope scattering but none by spins, and wave-like tunnelling between branches, on forces from r²SCAN", "program": "Our DFT code, phono3py 4.13 and FourPhonon 1.3, with our own scripts for the force constants", "known_error": "In our test of r²SCAN near 300 K on 44 crystals that are bonded in three dimensions, it lay typically 13% above single crystals' measured values and 50% above polycrystals', and one in ten was off by a factor of 2. None of those was a metal or a magnet, or held hydrogen."}, "notes": ["The conductivity is a mean over directions, for the perfect lattice as it is at 0 K, whether or not that survives to this temperature.", "The force constants were fitted to the forces in 36 randomly displaced supercells, with Born charges found by perturbation theory in our DFT code with PBEsol+U, on the crystal as relaxed in that, with a U of 2.5 eV on Ir.", "The strongest bonds set the cubic forces' share, which says little of a loosely held atom.", "The carriers' medians are weighted by the heat that each mode carries, and that of the free path needn't be the product of the other two. These medians follow whichever modes still carry the heat, so more scattering can raise them.", "Branches are counted from the lowest at each wavevector.", "The phonons' mesh has 315 wavevectors, and a listed mode's share of the heat is that of all its equivalent wavevectors together. The modes nearest Γ also stand for the longer waves that the mesh misses, so their shares, and those of the lowest frequencies, depend on the mesh.", "Tunnelling between branches is in the conductivity, and is left out of the shares of the heat and of the medians.", "The 4f levels of Nd, which scatter phonons and hold heat in a real crystal, are left out.", "The heat capacity and the diffusivity too are the vibrations' alone.", "Wavevectors q are in the reciprocal axes of the conventional cell.", "Our tests of these vibrations against measurement had no crystal with a partly filled 4f shell in the core.", "The values leave out spin–orbit coupling.", "The remaining notes are on the crystal's structure and ground state.", "Nd is calculated as trivalent, with its 4f electrons held in the core, so their moment and levels are left out. Its PAW file is pslibrary's, regenerated with an added f projector that was set by agreement with VASP.", "r²SCAN can choose the wrong magnetic order, or give one to a crystal that really has none."], "caution": "The crystal's structure or ground state is in some doubt; see the notes after the results.", "values": {"conductivity_W_per_m_K": 3.1, "conductivity_by_axis_W_per_m_K": {"a": 2.8, "b": 3.3, "c": 2.9}, "principal_conductivities_W_per_m_K": [2.7, 3.3, 3.3], "isotopically_pure_conductivity_W_per_m_K": 3.1, "conductivity_in_100_nm_grains_W_per_m_K": 2.3, "conductivity_by_axis_within_one_100_nm_grain_W_per_m_K": {"a": 2.1, "b": 2.4, "c": 2.1}, "frequency_below_which_heat_is_carried_in_100_nm_grains_cm-1": {"50%": 59, "90%": 233}, "percent_of_heat_by_the_lowest_three_branches_in_100_nm_grains": 66, "lattice_thermal_diffusivity_mm2_per_s": 1.2, "isochoric_heat_capacity_MJ_per_m3_K": 2.57, "heat_carriers": {"median_free_path_nm": 29, "median_speed_km_per_s": 2.5, "median_lifetime_ps": 11, "percent_of_heat_capacity_that_carries_half_the_heat": 0.54}, "frequency_below_which_heat_is_carried_cm-1": {"50%": 49, "90%": 145}, "percent_of_heat_by_frequency_cm-1": {"0 to 50": 51, "50 to 100": 34, "100 to 150": 6, "150 to 200": 2, "200 to 250": 1, "250 to 300": 1, "300 to 350": 1, "over 350": 5}, "percent_of_heat_by_branch": {"1": 24, "2": 25, "3": 27, "4": 5, "5": 2, "6": 2, "7 to 60": 17}, "modes_that_carry_the_most_heat": [{"branch": 3, "at": "q = (0, 1/7, 0)", "equivalent_wavevectors": 2, "frequency_cm-1": 39, "speed_km_per_s": 4.7, "lifetime_ps": 23, "percent_of_heat": 3.5}, {"branch": 3, "at": "q = (0, 1/7, 1/5)", "equivalent_wavevectors": 4, "frequency_cm-1": 59, "speed_km_per_s": 4.5, "lifetime_ps": 14, "percent_of_heat": 3.3}, {"branch": 2, "at": "q = (0, 1/7, 0)", "equivalent_wavevectors": 2, "frequency_cm-1": 25, "speed_km_per_s": 3.0, "lifetime_ps": 49, "percent_of_heat": 3.2}, {"branch": 3, "at": "q = (1/9, 0, 0)", "equivalent_wavevectors": 2, "frequency_cm-1": 40, "speed_km_per_s": 4.7, "lifetime_ps": 22, "percent_of_heat": 3.2}, {"branch": 3, "at": "q = (1/9, 0, −1/5)", "equivalent_wavevectors": 2, "frequency_cm-1": 37, "speed_km_per_s": 4.5, "lifetime_ps": 24, "percent_of_heat": 3.2}, {"branch": 3, "at": "q = (1/9, 1/7, −1/5)", "equivalent_wavevectors": 4, "frequency_cm-1": 57, "speed_km_per_s": 4.6, "lifetime_ps": 11, "percent_of_heat": 2.7}, {"branch": 1, "at": "q = (0, 0, 1/5)", "equivalent_wavevectors": 2, "frequency_cm-1": 22, "speed_km_per_s": 2.5, "lifetime_ps": 63, "percent_of_heat": 2.7}, {"branch": 3, "at": "q = (0, 0, 1/5)", "equivalent_wavevectors": 2, "frequency_cm-1": 43, "speed_km_per_s": 4.8, "lifetime_ps": 18, "percent_of_heat": 2.7}], "heat_capacity_weighted_anharmonic_linewidth_percent_of_frequency": 2.8, "cubic_forces_at_classical_thermal_displacements_percent_of_harmonic": 17, "four_phonon_percent_of_heat_carrying_phonons_scattering": 5, "tunnelling_percent_of_conductivity": 10}, "structure": {"cell": {"a": 5.498, "b": 5.908, "c": 9.518, "beta": 123.13}, "sites": [["Na", "2a", 0, 0, 0], ["Nd", "4e", 0.2245, 0.0736, 0.7441], ["Ir", "2d", 0.5, 0, 0.5], ["O", "4e", 0.1493, 0.1753, 0.4468], ["O", "4e", 0.279, 0.722, 0.438], ["O", "4e", 0.3776, 0.0452, 0.2629]], "relaxed_in": "r²SCAN", "starting_structure": "a measured one from the Crystallography Open Database"}, "ground_state": {"method": "r²SCAN", "program": "our DFT code", "energy_above_hull_meV_per_atom": 0, "magnetic_order_without_4f_moments": "antiferromagnetic"}, "notes_on_the_results": {"notes": ["The direction of the lowest principal value lies 18° from a.", "The forces are those of the antiferromagnetic state that was calculated, at 0 K. Its spins then have less symmetry than the crystal, so the fit averages the force constants over their domains, and misses the harmonic forces by 1.0%. Heat that the spins carry is left out, and so is their scattering of phonons. That scattering would lower the lattice's part, above all where the spins are disordered. In our test at 300 K, MnF₂, MnO and MnTe, and NiO and Fe₂O₃ with a U, came out at 0.7 to 1.4 times their measured conductivities, but Cr₂O₃ at 3.4 times.", "The conductivity would be 5% higher without four-phonon scattering, and unchanged in the relaxation-time approximation.", "Our own correction for the longest sound waves, which phono3py's mesh samples poorly, gives 16% of the conductivity.", "The grains' walls are taken to scatter every phonon. The conductivity in grains includes 0.33 W/(m K) of tunnelling, which was calculated again with the walls' scattering added to the modes' widths. The values by axis within one grain include tunnelling.", "Tunnelling isn't calculated again for the mean values without four-phonon scattering and with one isotope of each element, but is held at 0.32 W/(m K).", "By the fitted force constants, the lowest optical mode at Γ is 76 cm⁻¹, with 54% of its kinetic energy on Nd, 32% on Ir and 13% on O; and the lowest mode of the waves that double the cell, at q = (0, 0, 1/2), is 50 cm⁻¹, moving the atoms mostly along a, with 55% of its kinetic energy on Nd, 29% on Ir and 14% on O. A mode can be low because its atoms are heavy, so these shares needn't show which atom is held most loosely.", "A separate calculation of its harmonic spectrum, by frozen waves, found no imaginary mode at its own wavevectors.", "The remaining notes are on the crystal's structure and ground state.", "Without a U, the gap in r²SCAN of a compound with moments on an open d shell can be several times too narrow.", "The ground state leaves out spin–orbit coupling, which is strong on Ir, and can change or remove the moments, and with them the order and any gap.", "By the formula's charges, its Ir has four 5d electrons, and in an octahedron spin–orbit coupling usually leaves such an ion with no moment (J = 0). So the real crystal may well have no moments on Ir, and no order of them. In our tests K₂OsBr₆ and Ba₂YIrO₆ kept their moments even with the coupling, though both are really non-magnetic (Warzanowski et al., doi:10.1103/PhysRevB.108.125120, 2023; and Hammerath et al., arXiv:1707.06027, 2017)."]}, "run_times": {"this_property": ["Drawing of randomly displaced supercells: 4 s on 4 vCPUs (AMD EPYC).", "Our DFT code, r²SCAN single point, 38 runs (spin-polarised): from 2.1 min (120 atoms, 12 k-points) to 20 min (160 atoms, 20 k-points) on 16 vCPUs (AMD EPYC), summing to 5.0 h.", "Our DFT code, r²SCAN single point, 2 runs (200 atoms, 30 k-points, spin-polarised): 14 to 28 min each on 32 vCPUs (AMD EPYC).", "Our DFT code, PBEsol+U single point, 4 runs (40 atoms, spin-polarised): from 23 s (24 k-points) to 66 s (84 k-points) on 16 vCPUs (AMD EPYC), summing to 3.0 min.", "Our DFT code, PBEsol+U search for the lowest filling of the orbitals (40 atoms, 6 k-points, spin-polarised, light settings): 2.2 min on 4 vCPUs (AMD EPYC).", "Our DFT code, PBEsol+U relaxation (40 atoms, 36 k-points, spin-polarised, 5 steps): 2.5 min on 16 vCPUs (AMD EPYC).", "Our DFT code, PBEsol+U single point with band energies, 3 runs (40 atoms, 84 k-points, spin-polarised): from 1.8 min (bands at 9 k-points) to 6.6 min (bands at 109 k-points) on 16 vCPUs (AMD EPYC), summing to 10 min.", "Our DFT code, PBEsol+U DFPT permittivity and Born charges with their ground state (40 atoms, 84 k-points, 128-point k-mesh for the field's response in a reduced basis, spin-polarised): 22 min on 32 vCPUs (Intel Xeon).", "phono3py and FourPhonon, phonon Boltzmann transport with three-phonon scattering and randomly sampled four-phonon processes, after a fit of force constants to given forces (20 atoms, 315 three-phonon q-points): 5.2 min on 16 vCPUs (AMD EPYC).", "Together these used 119 vCPU-hours."]}}